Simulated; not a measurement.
{"step": "H2O* + Cl* → HCl* + OH*", "face": "Al₃Ta(110)", "about": "Part of a network of reactions for the thermal atomic layer deposition of Al3Ta on itself. The slab was cut from the crystal at rev-vdW-DF2's lattice (a = 3.846, c = 8.550 Å), and is 8.1 Å thick, with its lowest 57% of atoms held and Al outermost. In rev-vdW-DF2 it had the lowest surface energy of 23 endings of 9 low-index faces that aren't polar, each in its smallest cell, at chemical potentials midway between those of the film's equilibria with its two neighbouring solids. In rev-vdW-DF2's tests of this slab with Cl, CO and an adatom, a finer k-mesh than the energies' moved an energy of adsorption by up to 0.01 eV (0.7%), a wider cell (where the site was the same) by 0.01 eV (0.6%), and more held layers by 0.04 eV (2.3%), where the percentages are of those energies' mean size.", "method": "Plane-wave PAW DFT in our DFT code. rev-vdW-DF2 made the structures and vibrations, from starts that learned potentials proposed, and r²SCAN+rVV10, optB88-vdW and RPBE are single points on those structures. optB88-vdW is close kin to rev-vdW-DF2, so their agreement shows little, and RPBE has no dispersion, so it binds large fragments too weakly. A star marks what is adsorbed. Each fragment is alone in its cell on a clean face, where a film that grows is crowded and rough. Energies are electronic, with no zero-point energy unless they say so. The slab is Al66Ta18, with its lowest 48 atoms held, in a cell of 1.40 nm² by 25 Å, with a dipole correction. Its k-mesh is 2×2 shifted for structures and 3×3 for energies, which are extrapolated from a Gaussian smearing of 0.2 eV. Each energy had a search for lower electronic states. rev-vdW-DF2's also tested for a magnet, and the other methods have spin only where it found one. Wavenumbers are with the slab held still, so by the reduced mass the stretch of a bond to one of its atoms is too low, by up to about half where that atom is much the lighter. Reactants and products are each at their lowest found, and apart, from runs that aren't among those timed here. Atoms count as bonded within 1.22 times the sum of their covalent radii plus 0.1 Å, and hollows of different stacking aren't told apart.", "search": "The learned potential PET-MAD began 18 scans and 40 guesses with the bonds half made, and refined the lowest, which it also tried at 24 other places. Another learned potential climbed from 32 copies of the lowest tops. DFT tried 3 of the lowest paths, and a lower one may exist. Moves between sites and conformers are taken to be faster than the step. One calculator jumped between all these structures, which is the likely cause of any warning on its trajectory's energy.", "known_errors": ["Against 15 barriers of small molecules on Ru, Rh, Ir and NiAl, derived from measurements (three are those of functionals that match molecular beams, one of them RPBE), the mean absolute error was 0.41 eV (46% of the mean size) in rev-vdW-DF2, 0.50 (55%) in r²SCAN+rVV10, 0.35 (39%) in optB88-vdW and 0.16 (18%) in RPBE. On average rev-vdW-DF2 put the 7 from the gas 0.56 eV (77%) too low, the 5 splittings on the surface 0.29 eV (31%) too low and the 3 recombinations 0.28 eV (22%) too high. In rev-vdW-DF2, 29 differences between them of over 0.2 eV (0.87 on average) were 58% off, and 86% had the right sign. So rev-vdW-DF2 missed our pass mark (0.2 eV and 25%, with differences under 50% off and 85% right in sign). RPBE met it. Trends between faces are barely tested. No measured case had a halogen, a precursor or a large ligand, or was on Mo or a silicide.", "A random 162 steps were searched again on PET-MAD alone, about three times as hard and from another seed. In rev-vdW-DF2 its top was over 0.1 eV lower (about 14% of a typical barrier) in 24, and that much higher in 11. Only 10 of the lower ones were converged saddles that lead to the products, and those were at most 0.5 eV lower.", "As a test of the program alone, VASP made r²SCAN+rVV10 single points on the same structures for 1099 steps of smaller fragments without spin. Its barriers differed from our DFT code's by a mean 0.004 eV (0.6% of their mean size), and by at most 0.03."], "outcome": "The top is a saddle that was converged on DFT's forces, with a negative curvature along its mode. DFT relaxations from its two sides gave the structures before and after it. Those could stop at 0.05 eV/Å, so either may be a shelf and no true minimum.", "top_above_the_reactants_eV": {"rev-vdW-DF2": 0.46, "r²SCAN+rVV10": 0.56, "optB88-vdW": 0.45, "RPBE": 0.57, "range": "0.12 eV, 24% of their mean size (0.11 eV without RPBE)"}, "reaction_energy_eV": {"rev-vdW-DF2": 0.43, "r²SCAN+rVV10": 0.48, "optB88-vdW": 0.4, "RPBE": 0.42, "range": "0.08 eV, 18% of their mean size (0.08 eV without RPBE)", "signs": "agree"}, "rates": {"about": "By transition-state theory, at kT/h over the highest in free energy of the top and the two sides, with no tunnelling, diffusion or count of equivalent paths. Where two fragments meet, a constant is per site, and is to be multiplied by both coverages. The adsorbate's atoms vibrate harmonically on a rigid slab, with imaginary modes and those under 50 cm⁻¹ raised to that, which understates the entropy of what is loosely bound.", "°C": [200, 300, 400], "forward": {"rev-vdW-DF2_zero_point_change_to_the_top_eV": -0.12, "rev-vdW-DF2_prefactor_over_the_top_at_300_°C_per_s": "8.2e+11", "log10_rate_constant_per_s": {"rev-vdW-DF2": [8.3, 8.9, 9.4], "r²SCAN+rVV10": [7.2, 8.0, 8.6], "optB88-vdW": [8.4, 9.0, 9.4], "RPBE": [7.2, 8.0, 8.5], "range": [1.2, 1.0, 0.9], "range_without_RPBE": [1.2, 1.0, 0.8]}}, "backward": {"rev-vdW-DF2_zero_point_change_to_the_top_eV": -0.01, "rev-vdW-DF2_prefactor_over_the_top_at_300_°C_per_s": "5.4e+11", "log10_rate_constant_per_s": {"rev-vdW-DF2": [11.6, 11.6, 11.6], "r²SCAN+rVV10": [11.0, 11.1, 11.2], "optB88-vdW": [11.3, 11.3, 11.4], "RPBE": [10.4, 10.6, 10.7], "range": [1.2, 1.0, 0.9], "range_without_RPBE": [0.6, 0.5, 0.4]}}}, "in_rev-vdW-DF2": {"apart": {"H2O*": "O to 1 Al", "Cl*": "Cl to 2 Al", "HCl*": "no bond to the slab", "OH*": "O to 2 Al"}, "along_the_path": {"before": {"eV_against_the_top_on_the_structures_mesh": -0.72, "parting_O1–H2_Å": 1.01, "forming_H2–Cl4_Å": 2.13, "bonded": "O to 1 Al; Cl to 1 Al"}, "top": {"eV_against_the_top_on_the_structures_mesh": 0.0, "parting_O1–H2_Å": 1.4, "forming_H2–Cl4_Å": 1.46, "bonded": "O to 2 Al"}, "after": {"eV_against_the_top_on_the_structures_mesh": -0.05, "parting_O1–H2_Å": 1.74, "forming_H2–Cl4_Å": 1.34, "bonded": "O to 2 Al"}}, "at_the_top": {"bonds_to_the_slab_Å": {"O1–Al(s)": [2.02, 2.14]}, "own_bonds_Å": {"O1–H3": 0.98, "H2–Cl4": 1.46}, "bader_charge_e": -0.97, "bader_charges_e": {"O1": -1.41, "H2": 0.46, "H3": 0.56, "Cl4": -0.58}, "work_function_eV": {"clean": 4.01, "with_it": 4.02}, "largest_move_of_a_slab_atom_Å": 0.12, "wavenumbers_cm-1": "226i 37 106 113 171 296 631 685 892 1050 1126 3567", "structure_Å": "O1 0.00 0.00 1.57; H2 0.19 1.29 2.08; H3 0.00 -0.65 2.30; Cl4 0.42 2.64 2.57; Al(s) -1.46 -0.43 0.06; Al(s) 1.26 -0.44 0.06"}}, "notes_on_the_results": {"doubts": ["The minimum just before the top, with the reactants side by side, lies 0.26 eV below them apart, so the barrier from there is that much higher."]}, "run_times": ["a search for a fragment's poses with the learned potential PET-MAD (87 atoms): 173 s on 16 vCPUs (AMD EPYC).", "a search for a step's saddles with the learned potential PET-MAD (88 atoms): 828 s on 16 vCPUs (AMD EPYC).", "rev-vdW-DF2 search for a saddle and its ends in our DFT code, with the learned potential PET-MAD choosing the steps, 2 runs (88 atoms): 716 to 772 s each on 16 vCPUs (Intel Xeon).", "rev-vdW-DF2 relaxation of a slab in our DFT code (84 atoms): 35 s on 16 vCPUs (AMD EPYC).", "rev-vdW-DF2 single point on a slab in our DFT code, with a search for lower electronic states, 3 runs (84 to 88 atoms): 18 to 240 s each on 16 vCPUs (AMD EPYC).", "r²SCAN+rVV10 single point on a slab in our DFT code, with a search for lower electronic states, 2 runs (84 to 88 atoms): 126 to 404 s each on 16 vCPUs (AMD EPYC, Intel Xeon).", "optB88-vdW single point on a slab in our DFT code, with a search for lower electronic states, 2 runs (84 to 88 atoms): 29 to 180 s each on 16 vCPUs (AMD EPYC, Intel Xeon).", "RPBE single point on a slab in our DFT code, with a search for lower electronic states, 2 runs (84 to 88 atoms): 28 to 40 s each on 16 vCPUs (AMD EPYC).", "searches for saddles and their ends with a learned potential, and not DFT (88 atoms): 9 s on one shared H100.", "rev-vdW-DF2 force constants of an adsorbate by finite differences in our DFT code (88 atoms): 405 s on 16 vCPUs (AMD EPYC)."]}